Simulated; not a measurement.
{"formula": "Cs3Hg2CdCl9", "space_group": "P-3m1", "property": "electric field gradients and quadrupole couplings", "method": {"name": "r²SCAN+rVV10", "program": "dft", "known_error": "These runs use's own PAW data, which differ from the ground state's."}, "notes": ["The gradients are for atoms at rest. Vzz is the tensor's principal value of largest size. A coupling is the size of eQVzz/h, for the isotope's tabulated quadrupole moment Q (Stone, IAEA, INDC(NDS)-0833, 2021). A site's number counts its element's sites in the structure's order.", "Spin–orbit coupling is left out, which can move the gradients at and beside Hg. In our tests it moved some heavy elements' by next to nothing, and Bi's in Bi₂Se₃ by over half.", "We haven't compared a gradient at Hg with measurement, so the known error doesn't cover it."], "caution": "The crystal's structure or ground state is in some doubt; see the notes after the results.", "structure": {"cell": {"a": 7.439, "c": 9.113}, "sites": [["Cs", "1a", 0, 0, 0], ["Cs", "2d", "1/3", "2/3", 0.3328], ["Hg", "2d", "1/3", "2/3", 0.8315], ["Cd", "1b", 0, 0, 0.5], ["Cl", "3e", 0.5, 0, 0], ["Cl", "6i", 0.1652, 0.8348, 0.6645]], "relaxed_in": "r²SCAN+rVV10", "starting_structure": "a calculated one from the Alexandria database"}, "values": {"sites": {"Cs1": {"Vzz_1e21_V_per_m2": -0.025, "asymmetry": 0.0, "isotope": "133Cs", "quadrupole_coupling_size_MHz": 0.0021, "highest_NQR_line_MHz": 0.0004}, "Cs2": {"Vzz_1e21_V_per_m2": 0.02, "asymmetry": 0.0, "isotope": "133Cs", "quadrupole_coupling_size_MHz": 0.0017, "highest_NQR_line_MHz": 0.0004}, "Hg": {"Vzz_1e21_V_per_m2": -0.2, "asymmetry": 0.0, "Vzz_axis": "along c", "isotope": "201Hg", "quadrupole_coupling_size_MHz": 1.88, "highest_NQR_line_MHz": 0.938}, "Cd": {"Vzz_1e21_V_per_m2": 0.187, "asymmetry": 0.0}, "Cl1": {"Vzz_1e21_V_per_m2": 16.8, "asymmetry": 0.0, "isotope": "35Cl", "quadrupole_coupling_size_MHz": 33.1, "highest_NQR_line_MHz": 16.6}, "Cl2": {"Vzz_1e21_V_per_m2": 14.5, "asymmetry": 0.0, "isotope": "35Cl", "quadrupole_coupling_size_MHz": 28.5, "highest_NQR_line_MHz": 14.3}}}, "ground_state": {"method": "r²SCAN+rVV10", "program": "dft", "energy_above_hull_meV_per_atom": 7, "magnetic_order": "none"}, "notes_on_the_results": {"notes": ["The remaining notes are on the crystal's structure and ground state.", "At its size, the gap in r²SCAN+rVV10 is typically 20 to 40% too narrow, by our tests, and can be under half the real one."]}, "run_times": {"this_property": ["r²SCAN+rVV10 single point with electric field gradients (15 atoms, 100 k-points): 34 s on 4 vCPUs (Intel Xeon)."]}}